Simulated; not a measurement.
{"formula": "AgAu6Sn2", "space_group": "C2/m", "property": "Mössbauer parameters", "of": {"nucleus": "197Au"}, "method": {"name": "r²SCAN", "program": "dft", "known_error": "Those of linear gold(I) were 11 to 38% too small, and those of square-planar gold(III) up to 1.9 mm/s off, most of all where the measured one is near zero."}, "notes": ["Spin–orbit coupling is left out, which can move the gradients at and beside Au and Sn. In our tests it moved some heavy elements' by next to nothing, and Bi's in Bi₂Se₃ by over half.", "Where the asymmetry is near 1, the signs and Vzz's axis say little."], "structure": {"cell": {"a": 9.541, "b": 7.735, "c": 4.998, "beta": 102.69}, "sites": [["Ag", "2a", 0, 0, 0], ["Au", "4i", 0.1539, 0, 0.5794], ["Au", "8j", 0.081, 0.3097, 0.29], ["Sn", "4i", 0.3173, 0, 0.1484]], "relaxed_in": "r²SCAN", "starting_structure": "a calculated one from the Alexandria database"}, "values": {"sites": {"Au1": {"isomer_shift_mm_per_s": null, "quadrupole_splitting_mm_per_s": -0.99, "Vzz_1e21_V_per_m2": -9.24, "asymmetry": 0.25, "Vzz_axis": "at 69° to its shortest bond (to Au)"}, "Au2": {"isomer_shift_mm_per_s": null, "quadrupole_splitting_mm_per_s": 0.86, "Vzz_1e21_V_per_m2": 7.05, "asymmetry": 0.99}}}, "ground_state": {"method": "r²SCAN", "program": "dft", "energy_above_hull_meV_per_atom": 118, "magnetic_order": "none"}, "notes_on_the_results": {"notes": ["The parameters are for atoms at rest. Velocities are for the γ ray of 77.3 keV. The splitting has the sign of eQVzz, for the ground level's tabulated quadrupole moment Q of +547 mb (Stone, IAEA, INDC(NDS)-0833, 2021). A site's number counts its element's sites in the structure's order.", "At Au1 the isomer shift comes out as +0.58 mm/s.", "At Au2 the isomer shift comes out as +1.06 mm/s.", "At Au2 the asymmetry is so near 1 that the quadrupole splitting and Vzz have no sign.", "By Löwdin's projections in the DFT code, Au1's d orbitals hold 9.74 electrons, and dxy + dx²−y² − (dxz + dyz)/2 − dz² is +0.01, with z along the axis of Vzz; Au2's d orbitals hold 9.73 electrons, and dxy + dx²−y² − (dxz + dyz)/2 − dz² is +0.01, with z along the axis of Vzz. These counts move charge from anions to cations, so they compare only between sites with like neighbours, and to about 0.03 electron. A positive imbalance makes Vzz more positive, but uneven p orbitals, which aren't counted, often outweigh it.", "The isomer shift is against a source in Pt, from the density at the nucleus by a straight line that is fitted to the measured shifts of 12 sites. It misses those by nearly a fifth of their range, so the shift isn't given as a value."]}, "run_times": {"this_property": ["r²SCAN single point with electric field gradients (9 atoms, 2,548 k-points): 2.2 min on 16 vCPUs (Intel Xeon).", "r²SCAN single point with electric field gradients on a coarser k-mesh as a check (9 atoms, 1,176 k-points): 61 s on 16 vCPUs (Intel Xeon).", "r²SCAN single point (9 atoms, 490 k-points): 11 s on 16 vCPUs (AMD EPYC).", "Together these used 55 vCPU-minutes."]}}